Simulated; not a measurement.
{"formula": "TbMnSi", "space_group": "Pnma", "property": "magnetic ground state among collinear orders", "method": {"name": "r²SCAN", "program": "our DFT code", "known_error": "On metals of V to Ni other than oxides and halides in our tests, it told rightly whether a magnet has a net moment or is an antiferromagnet in 82 of 96, made strong magnets' net moments 14% too large on average, and gave moments to 13 of 22 that have no magnetic order. Its competing phases and elements may have used any of our builds. Put on one zero, their energies agreed within 0.13 meV per atom in nine of ten, but about one magnetic run in fifty ended in another state."}, "notes": ["The moments are spins alone, and a site's is that within a sphere whose radius is about 0.4 of its atom's shortest bond.", "A real form can lie above another if it is made at high pressure or temperature. DFT can also misrank two forms, as r²SCAN puts rutile above anatase, and hcp Co above bcc.", "Tb is calculated as trivalent, with its 4f electrons held in the core, so their moment and levels are left out. Its PAW file is pslibrary's, regenerated with an added f projector that was set by agreement with VASP.", "Plain r²SCAN's moments in the antiferromagnetic metals that we tested were about right where the measured ones are large, but 1 to 2 μB too high where those are about 2 μB or less. Plain r²SCAN also gives moments, small or large, to many metals that have no magnetic order.", "r²SCAN's large moments on Mn made several metals' volumes over 5% too large in our tests."], "caution": "Some of these results are doubtful; see the notes after them.", "structure": {"cell": {"a": 7.005, "b": 4.141, "c": 7.955}, "sites": [["Tb", "4c", 0.0164, 0.25, 0.1846], ["Mn", "4c", 0.1457, 0.25, 0.5624], ["Si", "4c", 0.2805, 0.25, 0.8874]], "relaxed_in": "r²SCAN", "starting_structure": "a measured one from the Crystallography Open Database"}, "values": {"magnetic_order_without_4f_moments": "antiferromagnetic", "kind_of_order_is_decided_in_this_method": true, "net_moment_without_4f_moments_μB_per_formula_unit": 0.0, "site_moments_without_4f_moments_μB": {"Tb": [0.04, -0.04], "Mn": [3.65, -3.65]}, "list_of_orders": [{"order": "the ground state's order (spins opposed in all of the Mn–Mn pairs at 3.09 Å, none at 4.17 Å and none at 4.63 Å)", "energy_meV_per_magnetic_atom": -130}, {"order": "spins opposed in all of the Mn–Mn pairs at 3.09 Å, none at 4.17 Å and half at 4.63 Å", "energy_meV_per_magnetic_atom": -110}, {"order": "spins opposed in all of the Mn–Mn pairs at 3.09 Å, none at 4.17 Å and all at 4.63 Å", "energy_meV_per_magnetic_atom": -94}, {"order": "spins opposed in half of the Mn–Mn pairs at 3.09 Å, all at 4.17 Å and all at 4.63 Å", "energy_meV_per_magnetic_atom": -74}, {"order": "parallel spins", "energy_meV_per_magnetic_atom": 0}]}, "measured": ["The measured ordered moment of its Mn atoms is 3.3 μB, at 2 K, by neutron diffraction, on a powder (Welter et al., Journal of Magnetism and Magnetic Materials, 1999).", "The measured ordered moment of its Tb atoms is 8.63 μB, at 2 K, by neutron diffraction, on a powder (Welter et al., Journal of Magnetism and Magnetic Materials, 1999). The calculation holds the 4f electrons of Tb in the core, and so leaves out their moments. The order that was measured isn't listed here, so this moment says nothing for or against the calculated order.", "An ordered moment that is measured by neutrons includes the orbital part, and in an antiferromagnet is lowered by zero-point fluctuations of the spins, while a calculated one is the spin within a sphere."], "ground_state": {"method": "r²SCAN", "program": "our DFT code", "energy_above_hull_meV_per_atom": 12}, "notes_on_the_results": {"notes": ["By their coarse meshes of k-points, the list's energies can be several meV off.", "The crystal lies 12 meV per atom above another structure of this formula, a measured one (COD 1540847) in space group P4/nmm.", "Spins are opposed in all of the Mn–Mn pairs at 3.07 Å and in none at 4.14 Å. The spins form alternating (010) layers, 2.1 Å apart.", "This is the lowest state found from 12 collinear starts. The list's distances and energies, per Mn, are from rougher runs with fewer k-points, on the structure relaxed from parallel spins. With the two compared states relaxed and with the full k-points, this state lies 143 meV per Mn below parallel spins. The list leaves out further states, from −65 up."]}}